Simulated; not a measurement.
{"formula": "NiCo3(PO4)4", "space_group": "Pm", "property": "electric field gradients and quadrupole couplings", "method": {"name": "r²SCAN+U (U = 2.4 eV on Ni and 2.3 eV on Co)", "program": "our DFT code", "known_error": "In our tests on 74 crystals, none a known magnet or with a U, 83 quadrupole couplings lay typically 10% from the measured ones, but small ones can be far off, and in four salts with nearly degenerate d orbitals Fe's Mössbauer splittings were mostly 1.6 to 3 times too large."}, "notes": ["The gradients are for atoms at rest. Vzz is the tensor's principal value of largest size. A coupling is the size of eQVzz/h, for the isotope's tabulated quadrupole moment Q (Stone, IAEA, INDC(NDS)-0833, 2021). A site's number counts its element's sites in the structure's order.", "The gradient at Ni is less sure than the known error says. In our repeats of gradients over 0.3 × 10²¹ V/m² that passed our other checks, our DFT code's and VASP's sizes differed by over a quarter at 17 of 48 sites of Ni and 12 of 44 of Ir, against 4% of all others.", "The gradients are those of the magnetic state, whose order, uneven filling of the orbitals or slight distortion can give a site a gradient or an asymmetry that the structure's symmetry forbids. Where it makes a site's atoms differ, the largest is given. An NQR line leaves out the hyperfine field of that order, which would split it.", "The remaining notes are on the crystal's structure and ground state.", "In our tests on oxides, the gap in r²SCAN with a U missed measured ones by 0.5 eV on average, and was about as often too wide as too narrow.", "r²SCAN+U can choose the wrong magnetic order, or give one to a crystal that really has none."], "caution": "Some of these results are doubtful; see the notes after them.", "values": {"sites": {"Ni": {"Vzz_1e21_V_per_m2": -2.35, "asymmetry": 0.13, "isotope": "61Ni", "quadrupole_coupling_size_MHz": 9.2, "highest_NQR_line_MHz": 4.61}, "Co1": {"Vzz_1e21_V_per_m2": 12.9, "asymmetry": 0.14, "Vzz_axis": "towards a neighbouring O", "isotope": "59Co", "quadrupole_coupling_size_MHz": 131, "highest_NQR_line_MHz": 28.1}, "Co2": {"Vzz_1e21_V_per_m2": 10.8, "asymmetry": 0.13, "Vzz_axis": "towards a neighbouring O", "isotope": "59Co", "quadrupole_coupling_size_MHz": 110, "highest_NQR_line_MHz": 23.5}, "Co3": {"Vzz_1e21_V_per_m2": 12.3, "asymmetry": 0.13, "Vzz_axis": "towards a neighbouring O", "isotope": "59Co", "quadrupole_coupling_size_MHz": 125, "highest_NQR_line_MHz": 26.7}, "P1": {"Vzz_1e21_V_per_m2": 0.74, "asymmetry": 0.86}, "P2": {"Vzz_1e21_V_per_m2": -1.48, "asymmetry": 0.47}, "P3": {"Vzz_1e21_V_per_m2": 1.05, "asymmetry": 0.92}, "P4": {"Vzz_1e21_V_per_m2": -1.04, "asymmetry": 0.4}, "O1": {"Vzz_1e21_V_per_m2": 9.45, "asymmetry": 0.24, "isotope": "17O", "quadrupole_coupling_size_MHz": 5.85, "highest_NQR_line_MHz": 1.73}, "O2": {"Vzz_1e21_V_per_m2": 11.3, "asymmetry": 0.93, "isotope": "17O", "quadrupole_coupling_size_MHz": 7.02, "highest_NQR_line_MHz": 1.88}, "O3": {"Vzz_1e21_V_per_m2": 9.15, "asymmetry": 0.46, "isotope": "17O", "quadrupole_coupling_size_MHz": 5.66, "highest_NQR_line_MHz": 1.64}, "O4": {"Vzz_1e21_V_per_m2": 11.3, "asymmetry": 0.61, "isotope": "17O", "quadrupole_coupling_size_MHz": 6.99, "highest_NQR_line_MHz": 1.97}, "O5": {"Vzz_1e21_V_per_m2": 9.41, "asymmetry": 0.19, "isotope": "17O", "quadrupole_coupling_size_MHz": 5.82, "highest_NQR_line_MHz": 1.73}, "O6": {"Vzz_1e21_V_per_m2": 9.46, "asymmetry": 0.16, "isotope": "17O", "quadrupole_coupling_size_MHz": 5.86, "highest_NQR_line_MHz": 1.75}, "O7": {"Vzz_1e21_V_per_m2": 9.39, "asymmetry": 0.23, "isotope": "17O", "quadrupole_coupling_size_MHz": 5.81, "highest_NQR_line_MHz": 1.73}, "O8": {"Vzz_1e21_V_per_m2": 9.21, "asymmetry": 0.29, "isotope": "17O", "quadrupole_coupling_size_MHz": 5.7, "highest_NQR_line_MHz": 1.68}, "O9": {"Vzz_1e21_V_per_m2": -8.07, "asymmetry": 0.87, "isotope": "17O", "quadrupole_coupling_size_MHz": 5.0, "highest_NQR_line_MHz": 1.35}, "O10": {"Vzz_1e21_V_per_m2": -9.16, "asymmetry": 0.87, "isotope": "17O", "quadrupole_coupling_size_MHz": 5.67, "highest_NQR_line_MHz": 1.53}, "O11": {"Vzz_1e21_V_per_m2": -8.38, "asymmetry": 0.85, "isotope": "17O", "quadrupole_coupling_size_MHz": 5.19, "highest_NQR_line_MHz": 1.41}, "O12": {"Vzz_1e21_V_per_m2": -8.06, "asymmetry": 0.87, "isotope": "17O", "quadrupole_coupling_size_MHz": 4.99, "highest_NQR_line_MHz": 1.35}}}, "structure": {"cell": {"a": 4.763, "b": 5.758, "c": 9.566, "beta": 89.92}, "sites": [["Ni", "1a", 0.018, 0, 0.0015], ["Co", "1a", 0.3899, 0, 0.5092], ["Co", "1b", 0.5039, 0.5, 0.0496], ["Co", "1b", 0.8878, 0.5, 0.5473], ["P", "1a", 0.5614, 0, 0.1821], ["P", "1a", 0.8268, 0, 0.6899], ["P", "1b", 0.0563, 0.5, 0.8684], ["P", "1b", 0.3253, 0.5, 0.3691], ["O", "1a", 0.1415, 0, 0.6601], ["O", "1a", 0.2413, 0, 0.161], ["O", "1a", 0.5954, 0, 0.3418], ["O", "1a", 0.7753, 0, 0.8473], ["O", "1b", 0.1037, 0.5, 0.7106], ["O", "1b", 0.2837, 0.5, 0.2111], ["O", "1b", 0.64, 0.5, 0.3986], ["O", "1b", 0.7421, 0.5, 0.8961], ["O", "2c", 0.1734, 0.291, 0.4388], ["O", "2c", 0.2096, 0.2905, 0.9381], ["O", "2c", 0.7134, 0.2094, 0.1147], ["O", "2c", 0.6743, 0.2083, 0.6187]], "relaxed_in": "r²SCAN+U (U = 2.4 eV on Ni and 2.3 eV on Co)", "starting_structure": "a calculated one from the Alexandria database"}, "ground_state": {"method": "r²SCAN+U", "program": "our DFT code", "energy_above_hull_meV_per_atom": 82, "magnetic_order": "antiferromagnetic", "kind_of_order_is_decided_in_this_method": false}, "notes_on_the_results": {"notes": ["By Löwdin's projections, Co1's d orbitals hold 6.82 electrons, and dxy + dx²−y² − (dxz + dyz)/2 − dz² is +0.70, with z along the axis of Vzz; Co2's d orbitals hold 6.81 electrons, and dxy + dx²−y² − (dxz + dyz)/2 − dz² is +0.67, with z along the axis of Vzz; Co3's d orbitals hold 6.82 electrons, and dxy + dx²−y² − (dxz + dyz)/2 − dz² is +0.70, with z along the axis of Vzz. These counts move charge from anions to cations, so they compare only between sites with like neighbours, and to about 0.03 electron. A positive imbalance makes Vzz more positive, but uneven p orbitals, which aren't counted, often outweigh it.", "Where the asymmetry is near 1, Vzz's sign and axis say little.", "The remaining notes are on the crystal's structure and ground state.", "The electrons with a U may settle in several states, and this is the lowest that a search found in this cell."]}, "run_times": {"this_property": ["Our DFT code, r²SCAN+U single point with electric field gradients (48 atoms, 84 k-points, spin-polarised): 2.6 min on 16 vCPUs (AMD EPYC).", "Our DFT code, r²SCAN+U single point (48 atoms, 84 k-points, spin-polarised): 3.5 min on 16 vCPUs (AMD EPYC).", "Together these used 97 vCPU-minutes."]}}